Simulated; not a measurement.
{"formula": "UHICl", "space_group": "R3m", "property": "orbital make-up of the electronic states", "method": {"name": "r²SCAN+rVV10, with Löwdin's projections of the states", "program": "our DFT code", "known_error": "In our tests on 61 crystals, our DFT code and VASP agreed within 0.05 eV on a centre and 1 point on a share nine times in ten, but another choice of orbitals often changes a share by 10 to 60% of itself, and typically moves a centre by 0.1 eV, or by 0.3 for an early metal's d and 0.7 for a metal's p."}, "notes": ["Our DFT code projects the states on free atoms' orbitals, made orthogonal by Löwdin's method, and our own script averages over energy, so counts and shares are approximate.", "A shell's centre is the mean energy of the middle 80% of its filled states, over all its element's atoms, and its marks are the means around their 10% and 90% points. Its count includes its share of the bonds, so a formally empty shell has one too.", "Energies are from the valence-band top, and states are counted down to −12 eV, or −17 for U 6d, I 5p and Cl 3p. A shell may have gaps between its marks, so its centre is a mean and needn't be a level. Weight in a distant band can pull a mark far out, and the centre too.", "In reality the 5f states of U are much changed by spin–orbit coupling and by correlation, which are left out, so their figures are only a rough guide.", "The shares of the highest filled and the lowest empty state are means over any states that are degenerate with them. Those within 0.3 eV can differ, since a flatter band nearby can outweigh that state.", "The rest of the states lies in shells that aren't named, such as most elements' outer s, or in no orbital, as between the atoms. Most metals' empty p shells aren't projected on, so their neighbours' counts and shares take in part of that weight.", "The d shell of U is wide enough to take in part of the neighbours' states, so its weight in the filled states can be too high.", "These states are calculated without spin–orbit coupling, which would split I 5p.", "The remaining notes are on the crystal's structure and ground state.", "A partly filled 5f shell has several states in r²SCAN, and a calculation can end in one that is up to 0.1 eV per atom above the lowest, with another gap and another ranking of the magnetic orders.", "The ground state's moments on uranium are the spins alone, without the orbital moments that spin–orbit coupling brings. The real moments on uranium, and their order, may be quite different, or they may vanish.", "r²SCAN puts the filled 5f levels of uranium too high and the empty ones too low, so the real gap may be much wider than r²SCAN's, as it was by 1.5 to 2 eV in our tests of three dioxides.", "With spin–orbit coupling a gap in r²SCAN+rVV10 is usually too narrow, so it needn't be nearer the real one than the gap without.", "r²SCAN+rVV10 can choose the wrong magnetic order, or give one to a crystal that really has none."], "structure": {"cell": {"a": 4.012, "c": 21.362}, "sites": [["U", "3a", 0, 0, 0], ["H", "3a", 0, 0, 0.3361], ["I", "3a", 0, 0, 0.7702], ["Cl", "3a", 0, 0, 0.5856]], "relaxed_in": "r²SCAN+rVV10", "starting_structure": "a calculated one from the Alexandria database"}, "values": {"filled_shells": {"U 6d": {"electrons_per_atom": 1.9, "centre_eV": -4.69, "lower_mark_eV": null, "upper_mark_eV": -2.5}, "U 5f": {"electrons_per_atom": 3.2, "centre_eV": -0.31, "lower_mark_eV": -2.4, "upper_mark_eV": 0.0}, "H 1s": {"electrons_per_atom": 1.1, "centre_eV": -4.36, "lower_mark_eV": -6.4, "upper_mark_eV": -3.3}, "I 5p": {"electrons_per_atom": 5.1, "centre_eV": -3.64, "lower_mark_eV": -5.1, "upper_mark_eV": -2.7}, "Cl 3p": {"electrons_per_atom": 5.3, "centre_eV": -5.44, "lower_mark_eV": -6.3, "upper_mark_eV": -4.2}}, "shares_within_0.3_eV_of_the_valence_band_top_percent": {"U 5f": 93, "U 6d": 3, "I 5p": 2, "Cl 3p": 1, "the rest": 1}, "shares_within_0.3_eV_of_the_conduction_band_bottom_percent": {"U 5f": 81, "U 6d": 12, "I 5p": 2, "Cl 3p": 2, "the rest": 3}, "shares_of_the_highest_filled_state_percent": {"U 5f": 91, "U 6d": 3, "I 5p": 3, "Cl 3p": 1, "H 1s": 1, "the rest": 1}, "shares_of_the_lowest_empty_state_percent": {"U 6d": 42, "U 5f": 41, "Cl 3p": 4, "I 5p": 2, "the rest": 10}}, "ground_state": {"method": "r²SCAN+rVV10", "program": "our DFT code", "energy_above_hull_meV_per_atom": 15, "magnetic_order": "antiferromagnetic"}, "notes_on_the_results": {"notes": ["Part of U 6d lies far down, among the s bands, which pull its lower mark down to −8.7 eV, so that isn't given as a value."]}, "run_times": {"this_property": ["Our DFT code, r²SCAN+rVV10 single point with density of states (16 atoms, 48 k-points, 504-point k-mesh for the density of states, spin-polarised): 5.9 min on 16 vCPUs (Intel Xeon)."]}}